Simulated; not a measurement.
{"material": "amorphous Ge₂₆Se₅₇S₁₇", "nominal_atomic_percent": {"Ge": 26.0, "S": 17.0, "Se": 57.0}, "how_its_cells_were_made": "A learned potential (a NEP) cooled 6 melts of about 100 atoms (starting temperature 1200 K) at 0.7 K/ps, under 0.3 GPa, and another, PET-MAD, annealed them. VASP, in r²SCAN+rVV10 without spin, then relaxed each glass's atoms and volume at 0 K. The melts were cooled under a load, which was chosen to bring six trial glasses near their measured densities. So fast a quench leaves more disorder than a real glass has, and the composition may really crystallise or unmix.", "cell": "Number 3 of 6. One cell's values scatter about the glass's.", "atoms_in_the_cell": {"Ge": 26, "S": 17, "Se": 57}, "structure": {"method": "A learned potential's quench, last relaxed in r²SCAN+rVV10 by our DFT code.", "cubic_cell_side_angstrom": 14.358, "positions_angstrom": {"Ge": [[1.61, 4.83, 11.91], [12.25, 14.18, 10.39], [1.09, 0.26, 1.54], [13.19, 3.34, 10.61], [5.95, 0.48, 7.94], [2.0, 8.06, 10.72], [7.38, 5.46, 14.2], [8.27, 2.62, 13.86], [12.36, 1.79, 2.55], [10.51, 10.36, 9.54], [13.29, 6.73, 12.3], [0.22, 4.5, 2.96], [13.0, 9.86, 1.9], [6.7, 11.72, 6.48], [9.91, 9.95, 1.23], [4.29, 6.46, 13.33], [7.77, 11.95, 3.1], [6.97, 10.86, 14.14], [7.4, 2.14, 10.18], [5.66, 6.36, 5.4], [7.03, 4.43, 7.77], [13.05, 7.17, 4.57], [7.55, 9.88, 9.23], [1.43, 11.93, 0.28], [5.74, 7.77, 1.93], [12.01, 3.96, 5.37]], "S": [[6.74, 9.58, 7.14], [0.78, 2.8, 11.56], [4.15, 6.35, 1.2], [7.98, 4.27, 9.83], [3.13, 8.25, 12.67], [0.31, 6.76, 3.04], [14.19, 13.47, 0.07], [5.71, 4.53, 4.11], [9.24, 8.47, 9.7], [8.6, 9.84, 3.02], [12.13, 5.26, 11.1], [11.61, 1.91, 11.11], [3.62, 4.42, 12.71], [8.82, 9.7, 13.67], [0.49, 5.84, 13.59], [6.39, 6.74, 12.66], [13.61, 7.06, 6.76]], "Se": [[11.28, 7.66, 13.25], [11.07, 0.64, 0.91], [11.09, 5.85, 4.27], [13.71, 3.48, 8.33], [8.74, 11.92, 9.33], [0.85, 10.16, 8.17], [9.03, 1.66, 1.52], [2.8, 13.0, 1.9], [2.46, 11.69, 12.51], [6.22, 3.46, 0.33], [5.08, 1.74, 9.79], [5.3, 8.36, 4.17], [14.08, 8.66, 11.17], [12.91, 3.82, 1.46], [5.72, 11.88, 4.31], [1.28, 9.79, 5.92], [8.28, 0.8, 8.44], [14.19, 0.63, 3.47], [7.85, 4.04, 4.19], [3.4, 13.95, 5.58], [11.88, 10.09, 7.64], [3.83, 6.22, 6.85], [5.37, 12.57, 8.27], [1.73, 5.89, 9.81], [11.68, 7.65, 7.59], [0.01, 3.85, 5.22], [0.31, 11.68, 11.53], [6.18, 11.7, 12.06], [8.17, 1.01, 12.14], [0.76, 9.68, 0.92], [7.88, 6.79, 1.74], [7.59, 6.5, 6.82], [10.98, 13.04, 12.09], [11.59, 11.63, 1.22], [11.72, 10.91, 11.54], [5.12, 1.21, 5.84], [11.0, 2.02, 4.48], [9.4, 4.63, 13.3], [7.53, 12.86, 0.92], [11.45, 3.87, 7.68], [5.82, 9.71, 10.89], [2.21, 14.03, 7.65], [0.12, 0.38, 7.04], [11.45, 13.54, 8.35], [0.27, 13.92, 10.68], [12.35, 9.43, 4.14], [2.91, 9.75, 9.32], [13.5, 12.69, 6.29], [5.14, 9.79, 0.81], [1.89, 2.28, 0.54], [4.64, 4.3, 8.05], [0.92, 11.92, 4.87], [9.12, 13.51, 4.19], [8.96, 12.52, 6.35], [2.36, 3.55, 2.42], [11.49, 7.95, 1.25], [8.01, 2.8, 6.22]]}}, "density": {"method": "The volume that VASP's r²SCAN+rVV10 gave after the learned potential's quench.", "known_error": "It was about 4% under the measured density in 32 chalcogenide glasses and films.", "g_per_cm3": 3.89}, "thermal_conductivity": {"method": "Calculated by the harmonic theory of Allen and Feldman, in r²SCAN+rVV10 without spin, by our plane-wave PAW DFT code. That relaxed the cell's atoms again at its volume, to 0.003 eV/Å, and found its force constants by perturbation theory, at 300 eV and Γ. They were interpolated to 4×4×4 wavevectors, with the long-ranged forces of the Born charges. A mode's diffusivity sums its couplings to the others by the heat flux, and we gave that sum's delta function a Gaussian's standard deviation of 0.45 meV, which is four spacings of the lower half of the modes. The modes have Bose–Einstein statistics, and the structure is frozen at every temperature. Anharmonicity, the long free paths of sound waves, any electrons' heat and a film's interfaces are left out.", "known_error": "It usually reads low, and it failed its check on changes. For about 35 chalcogenide glasses and films at room temperature, it gave a median of about 0.75 of the measured value, and 0.6 to 1.15 for eight in ten. Most bulk selenides read about 0.7, as did Ge₂Sb₂Te₅, the best-measured film, while one laboratory's films and two Te-rich glasses mostly read high. It followed the changes among bulk Ge–Ga–Se glasses, but among like tellurides it did worse than assuming none. Other temperatures are unchecked, and many such glasses soften or crystallise below 600 K.", "at_300_k_w_per_m_k": 0.151, "along_x_y_and_z_at_300_k_w_per_m_k": [0.112, 0.182, 0.161], "by_temperature_w_per_m_k": {"100 K": 0.135, "150 K": 0.144, "200 K": 0.148, "250 K": 0.15, "300 K": 0.151, "400 K": 0.153, "500 K": 0.153, "600 K": 0.154}}, "dielectric_response": {"method": "Perturbation theory in r²SCAN+rVV10 by our DFT code, on one shifted k-point, with the ions' part from the harmonic modes at Γ. One soft mode can dominate that part in a cell.", "known_error": "These weren't checked against measurements, and defect levels in a quenched cell's gap can inflate them. In 99 chalcogenide cells the electronic constant was a median 6% above that of a method in VASP, and the static one 9%.", "electronic_dielectric_constant": 6.38, "static_dielectric_constant": 9.42, "mean_born_charges_e": {"Ge": 2.49, "S": -1.48, "Se": -0.69}}, "run_times": ["r²SCAN+rVV10 relaxation, perturbation theory with a field and Allen–Feldman sums in our DFT code (100 atoms): 913 s on 16 vCPUs (AMD EPYC)."]}